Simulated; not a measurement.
{"formula": "SiC", "space_group": "R3m", "property": "point defect", "of": {"defect": "N on C's site", "site": ["C", "3a", 0, 0, 0.5835]}, "method": {"name": "r²SCAN supercell at one k-point, searched from several starting structures in PBEsol, corrected for its size, and set against HSE06's band edges", "program": "VASP 6.6.1, with our DFT code for the band edges and the permittivity, and pydefect 0.10.1 for the correction", "known_error": "Twenty donors' levels were 0.15 eV from measured ones on average, but the seven deeper than 0.1 eV were 0.4 off and the worst 1.4; formation energies were 0.5 eV off for Schottky and Frenkel pairs, nearly all in halides, and a like calculation of neutral oxygen vacancies was 0.8 eV off."}, "notes": ["Charges from +1 to −1 were calculated, in a supercell of 120 atoms whose images lie 10.7 Å apart. There, at one mean-value k-point, away from Γ, VASP relaxed ten defect structures with PBEsol, and then, with r²SCAN, the best at each charge that the defect held. A relaxation stops, often at its first step in the second functional, once it is predicted to gain under 4 meV more in the first or 8 meV in the second, and that gain is counted. One that runs out of steps may have up to 50 meV left. The size correction (after Kumagai and Oba) uses a static permittivity of 9.8 to 10.3 by axis. Of three sites it is on the one that is lowest at a charge of +1, by 0.02 and 0.09 eV in PBEsol. Its other charges were started only there, and on another site its levels may differ. Of the five sites that C has, only three were calculated.", "The remaining notes are on the crystal's structure and ground state.", "The gap in r²SCAN is typically 20 to 30% too narrow, by our tests."], "caution": "Some of these results are doubtful; see the notes after them.", "structure": {"cell": {"a": 3.078, "c": 37.775}, "sites": [["Si", "3a", 0, 0, 0], ["Si", "3a", 0, 0, 0.1334], ["Si", "3a", 0, 0, 0.2668], ["Si", "3a", 0, 0, 0.5334], ["Si", "3a", 0, 0, 0.7334], ["C", "3a", 0, 0, 0.05], ["C", "3a", 0, 0, 0.1833], ["C", "3a", 0, 0, 0.3167], ["C", "3a", 0, 0, 0.5835], ["C", "3a", 0, 0, 0.7835]], "relaxed_in": "r²SCAN", "starting_structure": "a calculated one from the Materials Project"}, "values": {"host_band_gap_eV": 2.85, "stable_charges": [1, 0], "transition_levels": [{"charges": "+1/0", "above_valence_band_eV": 2.81, "below_conduction_band_eV": 0.05, "kind": "shallow donor"}], "formation_energy_with_fermi_level_at_valence_band_top_eV": {"+1": -1.31, "0": 1.5}, "formation_energy_with_fermi_level_in_mid_gap_eV": 0.12, "growth_for_these_energies": {"favours_the_defect": "most", "chemical_potentials_from_elements_at_0_K_eV": {"N": -2.25, "C": -0.6}, "in_equilibrium_with": ["elemental Si", "solid Si₃N₄ from the Materials Project"]}}, "measured": ["Measured on SiC (15R, R3m): defect level below the conduction band 0.1 eV (for N, donor, deeper level, cubic site).", "Measured on SiC (15R, R3m): defect level below the conduction band 0.04 eV (for N, 100 to 1000 K, donor, Hall effect).", "Measured on SiC (15R, R3m): defect level below the conduction band 0.034 eV (for N, donor, shallower level (ED1))."], "ground_state": {"method": "r²SCAN", "program": "our DFT code", "energy_above_hull_meV_per_atom": 0, "magnetic_order": "none"}, "notes_on_the_results": {"notes": ["Aligned by the mean electrostatic potential, HSE06's valence-band top lies 0.49 eV below r²SCAN's, and its conduction-band bottom 0.03 eV above r²SCAN's, whose gap is 2.34 eV with the supercell's settings. Unless it is said below, a deep level stays put while those edges move, so its depth changes by that edge's shift.", "The level (+1/0) is shallow: no deeper state of its electron was found by a search that began in PBEsol, and a hydrogen-like model with a calculated band mass of 0.36 free-electron masses binds it by roughly 0.049 eV.", "At a charge of +1, it has 4 Si at 1.91 Å, where C had 4 Si at 1.89 Å.", "At a charge of −1 the extra electrons spread widely from each of the search's usual starting structures that settled in PBEsol, whose conduction band lies too low. So four distorted starting structures were relaxed again at a k-point where that band lies 0.66 eV higher. None gave a settled structure with those electrons localised in the gap. A DX centre isn't ruled out.", "N₂ is taken as no richer than at 1000 K and 1 bar, and all else is at 0 K. With the Fermi level less than 1.31 eV above the valence-band top its energy is below zero, so it would form until it had pushed the Fermi level back.", "Only the nearest neighbours are listed, so longer bonds may be left out. HSE06 often makes so wide a gap too narrow, by a few tenths of an eV or, in the widest, by over 2 eV, so levels may lie further from one edge or both than is given, and one just inside the true gap may be missed. The edges' error also passes into the formation energies of charged states, and of those with a shallow or localised carrier.", "The remaining notes are on the crystal's structure and ground state.", "Another structure of this formula is level with the crystal within the error of its estimate. The estimate rests on a stored DFT result in VASP's r²SCAN, shifted by a fit to the scale of our DFT code's r²SCAN. Only the shift depends on a structure that a learned potential relaxed."]}, "run_times": {"this_property": ["Our DFT code, r²SCAN single point (10 atoms, 121 k-points): 5 s on 4 vCPUs (AMD EPYC).", "Our DFT code, HSE06 single point with band energies (10 atoms, 121 k-points, bands at 2 k-points): 2.6 min on 16 vCPUs (AMD EPYC).", "Our DFT code, r²SCAN single point with band energies (10 atoms, 200 k-points, bands at 4 k-points): 7 s on 4 vCPUs (AMD EPYC).", "Our DFT code, r²SCAN DFPT Γ-point phonons, permittivity and Born charges with their ground state (10 atoms, 121 k-points, 256-point k-mesh for the density and further k-points of its own for the field's response): 18 s on 16 vCPUs (AMD EPYC).", "pydefect, finite-size charge corrections, 9 runs: 2 s each on 4 vCPUs (Intel Xeon), summing to 18 s.", "Its runs, timed or not, include those on the perfect crystal, and any on an element, but not those behind its hull of competing phases."]}}